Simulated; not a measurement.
{"formula": "La8RhCu2", "space_group": "C2/m", "property": "plasma frequency and Fermi velocity", "method": {"name": "r²SCAN", "program": "The DFT code and BoltzTraP2 26.3.1", "known_error": "In our tests on 28 metals, its plasma frequencies missed the measured ones by 13% in the median and were mostly too high, most of all in the magnets Fe and FeSn, at 1.7 and 2.6 times the measured."}, "notes": ["BoltzTraP2 interpolated the bands from 1403 irreducible k-points. The sums over the Fermi surface are at 300 K, without spin–orbit coupling. The plasma frequency is Drude's, unscreened. All electrons are taken to have one mean free path λ, which isn't calculated. Correlations that make electrons heavier are left out."], "values": {"plasma_frequency_eV": 2.51, "rms_fermi_velocity_1e5_m_per_s": 2.98, "resistivity_times_mean_free_path_1e-16_ohm_m2": 24.7, "lowest_plasma_frequency_eV": 2.23, "highest_plasma_frequency_eV": 2.78, "resistivity_times_mean_free_path_along_best_axis_1e-16_ohm_m2": 20.6, "resistivity_times_mean_free_path_along_worst_axis_1e-16_ohm_m2": 29.9}, "structure": {"cell": {"a": 18.441, "b": 5.151, "c": 6.946, "beta": 99.5}, "sites": [["La", "4i", 0.0865, 0, 0.4391], ["La", "4i", 0.1633, 0, 0.9631], ["La", "4i", 0.2994, 0, 0.6575], ["La", "4i", 0.4678, 0, 0.2036], ["Rh", "2a", 0, 0, 0], ["Cu", "4i", 0.3082, 0, 0.2531]], "relaxed_in": "r²SCAN", "starting_structure": "a calculated one from the Alexandria database"}, "ground_state": {"method": "r²SCAN", "program": "dft", "energy_above_hull_meV_per_atom": 41, "magnetic_order": "none"}, "notes_on_the_results": {"notes": ["The plasma frequency is 2.78 eV along b, 2.49 at 25° from [10−1] and 2.23 at 24° from [101], with a root mean square of 2.51. On their own k-mesh, these sums have 0.80 states per eV and atom at the Fermi level.", "The resistivity times λ is 20.6 × 10⁻¹⁶ Ω m² along b, 25.4 at 30° from c and 29.9 at 18° from [101], with a harmonic mean of 24.7."]}, "run_times": {"this_property": ["r²SCAN single point with band energies, 8 runs (11 atoms, 162 k-points): from 20 s (bands at 69 k-points) to 53 s (bands at 701 k-points) on 16 vCPUs, summing to 4.6 min.", "BoltzTraP2, band interpolation and Boltzmann transport, 4 runs (11 atoms, 10 bands): from 4 s (69 irreducible k-points) to 14 s (1,403 irreducible k-points) on 4 vCPUs (AMD EPYC), summing to 26 s.", "Together these used 76 vCPU-minutes."]}}